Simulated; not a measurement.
{"series": "Selective deposition: a molecule's loss from a layer of nPrCOOH [butanoic acid] on each surface, by H₂ [hydrogen]", "what_changes": "the surface", "about": "These values are gathered from the members' own records, and the series may have further members that aren't given here. A pair of members is compared in the methods that have both. The methods disagree on it if two put it in opposite orders, each by more than any stated margin, and it's otherwise too close to tell if one is within that margin. Signs are counted likewise. A percentage is null where the mean size is within the margin. Agreement between methods doesn't show that they're right.", "quantities": [{"quantity": "the energy of the fastest reaction's top, from the reactants, in eV", "methods_and_checks": ["Each member is the first loss from one small, full layer, of a molecule from its better-held half (or of the nearest pairs, for a disulfide). A molecule's going back as it came is left out of the losses by heat. Which sorts were searched depends on what lies near those molecules, such as a proton of the face's, so a difference between members may be their packings' doing. A lower path, or another reaction altogether, may exist. Plane-wave PAW DFT on slabs in the DFT code. Learned potentials proposed the structures, r²SCAN+rVV10 converged them, and any other method is a single point on those. Energies have no zero-point terms. The fastest of the searched reactions is taken for each member, by transition-state theory at 250 °C and 10 Pa, so its sort can change along the series. No rate can exceed the gas's collisions with a site. A star marks what is bound to the surface, and an amorphous face is one small patch, whose sites may not be typical. A product can fall back until its by-product leaves, or until a further step uses it up, which is assumed to take a second. An H atom that splits off an arriving molecule on a metal is assumed not to return. This method's transition states missed our check against measurements: r²SCAN+rVV10 put 18 of 19, mostly of small molecules on silicon and metals, lower against the gas than experiments do, and was off by 0.38 eV on average (76% of their mean size, or 3.7 decades in a rate at 250 °C), and rev-vdW-DF2 by 0.30 eV (59%). A second check judged r²SCAN+rVV10's mean errors by pass marks that we fixed beforehand. Its measurements are mostly of small molecules, and its desorptions mostly of weakly bound ones, near 200 K. The 55 free-energy barriers to desorption from metals were 22% off, mostly too high, which passes, but is no better than guessing one value for all (rev-vdW-DF2 was 30% off, mostly too low, and misses). Without Au and Ag r²SCAN+rVV10's error is 32%, which would miss. The 31 on bare oxides and graphite were 18% off, which passes (rev-vdW-DF2 was 29% off, and misses). The 20 prefactors of desorption were 1.5 decades off, mostly too high, which only just passes, but is no better than guessing one value for all. The 16 free-energy barriers to a first reaction on metals were 26% off, mostly too low, which misses (rev-vdW-DF2 was 26% off, mostly too low, and misses). The 14 free-energy barriers to a layer's decomposition on metals were 51% off, mostly too high, which misses, and is no better than guessing one value for all (rev-vdW-DF2 was 50% off, and misses). The worst was four times too high, in a perfect layer that left its fragments no free site, and 3 more layers gave no value. The 10 chances that a precursor reacts at a collision were 4.2 decades off, too high in 8, which misses, and is no better than guessing one value for all (rev-vdW-DF2 was 4.0 decades off, too high in 8, and misses). About half of those references are our estimates from the dose that saturates a face, whereas the calculation is for its best site. The 12 chances that H₂ or CH₄ reacts at a collision with a metal were 1.6 decades off, too high in 12, which passes (rev-vdW-DF2 was 1.0 decades off, too high in 10, and passes). The 43 full layers' densities were 27% off, which misses. On metals the outcome was right for 42 of 43 molecules that react on heating, and 18 of 27 that leave whole, which misses. Another 5 of its slowest cases hadn't ended. No rate was checked for a precursor of Mo, Ru or Hf, on a native oxide, or for any precursor on a layer. These are calculated steps on ideal slabs, and no forecast of whether or where a film grows, even where the methods agree. A rule that we built on such steps called 22 of 50 published cases of selective deposition rightly (44%), where always saying “no selectivity” gets 25."], "members": [{"member": "amorphous Al₂O₃ with 7.2 OH per nm²", "note": "C₄H₇O₂* + H₂ → nPrCOOH + H*. A stretch of its way has no located saddle, and a higher one may lie there. In r²SCAN+rVV10 its products lie 0.29 eV above that top, which can matter more to its rate. The layer is crowded, in that its weakest molecule gains 0.6 eV less than a lone one in r²SCAN+rVV10. Any one molecule's loss can relieve that, so a fast loss may only thin the layer.", "r²SCAN+rVV10": 1.81, "rev-vdW-DF2": 1.83, "optB88-vdW": 1.94, "HSE06-D3(BJ)": 1.75, "ωB97M-V": 1.97}, {"member": "amorphous SiO₂ with 4.1 OH per nm²", "note": "C₄H₇O₂* + H₂ → nPrCOOH + H*. Another proposed path, which might be lower, came to nothing in DFT. One of its bonds parts where no saddle was located, so its saddle is that of another stage. The layer is crowded, in that its weakest molecule gains 0.3 eV less than a lone one in r²SCAN+rVV10. Any one molecule's loss can relieve that, so a fast loss may only thin the layer.", "r²SCAN+rVV10": 1.39, "rev-vdW-DF2": 1.37, "optB88-vdW": 1.44, "HSE06-D3(BJ)": 1.39, "ωB97M-V": 1.56}, {"member": "amorphous Si₃N₄ with 4.3 NH₂ and 4.3 NH per nm²", "note": "C₄H₇O₂* + H₂ → nPrCOOH + H*. The layer is crowded, in that its weakest molecule gains 0.3 eV less than a lone one in r²SCAN+rVV10. Any one molecule's loss can relieve that, so a fast loss may only thin the layer.", "r²SCAN+rVV10": 1.78, "rev-vdW-DF2": 1.72, "optB88-vdW": 1.83, "HSE06-D3(BJ)": 1.74, "ωB97M-V": 2.04}, {"member": "bare Mo(110)", "note": "C₄H₇O* + H₂ → C₄H₈O + H*. One of its bonds parts where no saddle was located, so its saddle is that of another stage. In r²SCAN+rVV10 its products lie 0.55 eV above that top, which can matter more to its rate. Another path is quicker, but mostly turns back (C₄H₇O* + H₂ → C₄H₈O + H*). Its cell is the wider one. The layer is crowded, in that its weakest molecule gains 1.3 eV less than a lone one in r²SCAN+rVV10. Any one molecule's loss can relieve that, so a fast loss may only thin the layer. ", "r²SCAN+rVV10": 0.41, "rev-vdW-DF2": 0.47, "optB88-vdW": 0.48}, {"member": "methylated amorphous SiO₂ (a model of SiOCH), with 2.8 Si–CH₃ and 1.4 OH per nm²", "note": "C₄H₇O₂* + H₂ → nPrCOOH + H*.", "r²SCAN+rVV10": 1.41, "rev-vdW-DF2": 1.37, "optB88-vdW": 1.43, "HSE06-D3(BJ)": 1.34, "ωB97M-V": 1.59}], "agreement": {"margin": 0.03, "all methods": {"on_each_member's_sign": {"agree": 5, "disagree": 0}, "on_each_pair's_order": {"agree": 8, "disagree": 1, "too_close_to_tell": 1}}, "rev-vdW-DF2 against r²SCAN+rVV10": {"on_each_member's_sign": {"agree": 5, "disagree": 0}, "on_each_pair's_order": {"agree": 8, "disagree": 0, "too_close_to_tell": 2}, "mean_difference": -0.008, "mean_absolute_difference_as_percent_of_the_mean_size": 2.9, "mean_absolute_difference_in_changes_between_members_as_percent_of_their_mean_size": 9.4}, "optB88-vdW against r²SCAN+rVV10": {"on_each_member's_sign": {"agree": 5, "disagree": 0}, "on_each_pair's_order": {"agree": 8, "disagree": 0, "too_close_to_tell": 2}, "mean_difference": 0.064, "mean_absolute_difference_as_percent_of_the_mean_size": 4.7, "mean_absolute_difference_in_changes_between_members_as_percent_of_their_mean_size": 7.5}, "HSE06-D3(BJ) against r²SCAN+rVV10": {"on_each_member's_sign": {"agree": 4, "disagree": 0}, "on_each_pair's_order": {"agree": 4, "disagree": 0, "too_close_to_tell": 2}, "mean_difference": -0.0425, "mean_absolute_difference_as_percent_of_the_mean_size": 2.7, "mean_absolute_difference_in_changes_between_members_as_percent_of_their_mean_size": 14.1}, "ωB97M-V against r²SCAN+rVV10": {"on_each_member's_sign": {"agree": 4, "disagree": 0}, "on_each_pair's_order": {"agree": 4, "disagree": 0, "too_close_to_tell": 2}, "mean_difference": 0.193, "mean_absolute_difference_as_percent_of_the_mean_size": 12.1, "mean_absolute_difference_in_changes_between_members_as_percent_of_their_mean_size": 19.0}}}, {"quantity": "the fastest reaction's barrier from the bound molecule, in eV", "methods_and_checks": ["Each member is the first loss from one small, full layer, of a molecule from its better-held half (or of the nearest pairs, for a disulfide). A molecule's going back as it came is left out of the losses by heat. Which sorts were searched depends on what lies near those molecules, such as a proton of the face's, so a difference between members may be their packings' doing. A lower path, or another reaction altogether, may exist. Plane-wave PAW DFT on slabs in the DFT code. Learned potentials proposed the structures, r²SCAN+rVV10 converged them, and any other method is a single point on those. Energies have no zero-point terms. The fastest of the searched reactions is taken for each member, by transition-state theory at 250 °C and 10 Pa, so its sort can change along the series. No rate can exceed the gas's collisions with a site. A star marks what is bound to the surface, and an amorphous face is one small patch, whose sites may not be typical. A product can fall back until its by-product leaves, or until a further step uses it up, which is assumed to take a second. An H atom that splits off an arriving molecule on a metal is assumed not to return. This method's transition states missed our check against measurements: r²SCAN+rVV10 put 18 of 19, mostly of small molecules on silicon and metals, lower against the gas than experiments do, and was off by 0.38 eV on average (76% of their mean size, or 3.7 decades in a rate at 250 °C), and rev-vdW-DF2 by 0.30 eV (59%). A second check judged r²SCAN+rVV10's mean errors by pass marks that we fixed beforehand. Its measurements are mostly of small molecules, and its desorptions mostly of weakly bound ones, near 200 K. The 55 free-energy barriers to desorption from metals were 22% off, mostly too high, which passes, but is no better than guessing one value for all (rev-vdW-DF2 was 30% off, mostly too low, and misses). Without Au and Ag r²SCAN+rVV10's error is 32%, which would miss. The 31 on bare oxides and graphite were 18% off, which passes (rev-vdW-DF2 was 29% off, and misses). The 20 prefactors of desorption were 1.5 decades off, mostly too high, which only just passes, but is no better than guessing one value for all. The 16 free-energy barriers to a first reaction on metals were 26% off, mostly too low, which misses (rev-vdW-DF2 was 26% off, mostly too low, and misses). The 14 free-energy barriers to a layer's decomposition on metals were 51% off, mostly too high, which misses, and is no better than guessing one value for all (rev-vdW-DF2 was 50% off, and misses). The worst was four times too high, in a perfect layer that left its fragments no free site, and 3 more layers gave no value. The 10 chances that a precursor reacts at a collision were 4.2 decades off, too high in 8, which misses, and is no better than guessing one value for all (rev-vdW-DF2 was 4.0 decades off, too high in 8, and misses). About half of those references are our estimates from the dose that saturates a face, whereas the calculation is for its best site. The 12 chances that H₂ or CH₄ reacts at a collision with a metal were 1.6 decades off, too high in 12, which passes (rev-vdW-DF2 was 1.0 decades off, too high in 10, and passes). The 43 full layers' densities were 27% off, which misses. On metals the outcome was right for 42 of 43 molecules that react on heating, and 18 of 27 that leave whole, which misses. Another 5 of its slowest cases hadn't ended. No rate was checked for a precursor of Mo, Ru or Hf, on a native oxide, or for any precursor on a layer. These are calculated steps on ideal slabs, and no forecast of whether or where a film grows, even where the methods agree. A rule that we built on such steps called 22 of 50 published cases of selective deposition rightly (44%), where always saying “no selectivity” gets 25."], "members": [{"member": "amorphous Al₂O₃ with 7.2 OH per nm²", "note": "C₄H₇O₂* + H₂ → nPrCOOH + H*. A stretch of its way has no located saddle, and a higher one may lie there. In r²SCAN+rVV10 its products lie 0.29 eV above that top, which can matter more to its rate. The layer is crowded, in that its weakest molecule gains 0.6 eV less than a lone one in r²SCAN+rVV10. Any one molecule's loss can relieve that, so a fast loss may only thin the layer.", "r²SCAN+rVV10": 1.9, "rev-vdW-DF2": 1.91, "optB88-vdW": 2.05, "HSE06-D3(BJ)": 1.83, "ωB97M-V": 2.08}, {"member": "amorphous SiO₂ with 4.1 OH per nm²", "note": "C₄H₇O₂* + H₂ → nPrCOOH + H*. Another proposed path, which might be lower, came to nothing in DFT. One of its bonds parts where no saddle was located, so its saddle is that of another stage. The layer is crowded, in that its weakest molecule gains 0.3 eV less than a lone one in r²SCAN+rVV10. Any one molecule's loss can relieve that, so a fast loss may only thin the layer.", "r²SCAN+rVV10": 1.48, "rev-vdW-DF2": 1.49, "optB88-vdW": 1.61, "HSE06-D3(BJ)": 1.51, "ωB97M-V": 1.69}, {"member": "amorphous Si₃N₄ with 4.3 NH₂ and 4.3 NH per nm²", "note": "C₄H₇O₂* + H₂ → nPrCOOH + H*. The layer is crowded, in that its weakest molecule gains 0.3 eV less than a lone one in r²SCAN+rVV10. Any one molecule's loss can relieve that, so a fast loss may only thin the layer.", "r²SCAN+rVV10": 1.87, "rev-vdW-DF2": 1.83, "optB88-vdW": 1.95, "HSE06-D3(BJ)": 1.85, "ωB97M-V": 2.14}, {"member": "bare Mo(110)", "note": "C₄H₇O* + H₂ → C₄H₈O + H*. One of its bonds parts where no saddle was located, so its saddle is that of another stage. In r²SCAN+rVV10 its products lie 0.55 eV above that top, which can matter more to its rate. Another path is quicker, but mostly turns back (C₄H₇O* + H₂ → C₄H₈O + H*). Its cell is the wider one. The layer is crowded, in that its weakest molecule gains 1.3 eV less than a lone one in r²SCAN+rVV10. Any one molecule's loss can relieve that, so a fast loss may only thin the layer. ", "r²SCAN+rVV10": 0.47, "rev-vdW-DF2": 0.41, "optB88-vdW": 0.35}, {"member": "methylated amorphous SiO₂ (a model of SiOCH), with 2.8 Si–CH₃ and 1.4 OH per nm²", "note": "C₄H₇O₂* + H₂ → nPrCOOH + H*.", "r²SCAN+rVV10": 1.5, "rev-vdW-DF2": 1.48, "optB88-vdW": 1.59, "HSE06-D3(BJ)": 1.47, "ωB97M-V": 1.7}], "agreement": {"margin": 0.03, "all methods": {"on_each_member's_sign": {"agree": 5, "disagree": 0}, "on_each_pair's_order": {"agree": 8, "disagree": 1, "too_close_to_tell": 1}}, "rev-vdW-DF2 against r²SCAN+rVV10": {"on_each_member's_sign": {"agree": 5, "disagree": 0}, "on_each_pair's_order": {"agree": 8, "disagree": 0, "too_close_to_tell": 2}, "mean_difference": -0.02, "mean_absolute_difference_as_percent_of_the_mean_size": 1.9, "mean_absolute_difference_in_changes_between_members_as_percent_of_their_mean_size": 5.8}, "optB88-vdW against r²SCAN+rVV10": {"on_each_member's_sign": {"agree": 5, "disagree": 0}, "on_each_pair's_order": {"agree": 8, "disagree": 0, "too_close_to_tell": 2}, "mean_difference": 0.066, "mean_absolute_difference_as_percent_of_the_mean_size": 7.9, "mean_absolute_difference_in_changes_between_members_as_percent_of_their_mean_size": 18.2}, "HSE06-D3(BJ) against r²SCAN+rVV10": {"on_each_member's_sign": {"agree": 4, "disagree": 0}, "on_each_pair's_order": {"agree": 4, "disagree": 0, "too_close_to_tell": 2}, "mean_difference": -0.0225, "mean_absolute_difference_as_percent_of_the_mean_size": 2.2, "mean_absolute_difference_in_changes_between_members_as_percent_of_their_mean_size": 19.0}, "ωB97M-V against r²SCAN+rVV10": {"on_each_member's_sign": {"agree": 4, "disagree": 0}, "on_each_pair's_order": {"agree": 4, "disagree": 0, "too_close_to_tell": 2}, "mean_difference": 0.215, "mean_absolute_difference_as_percent_of_the_mean_size": 12.7, "mean_absolute_difference_in_changes_between_members_as_percent_of_their_mean_size": 17.2}}}, {"quantity": "the fastest reaction's effective free-energy barrier G at 250 °C and 10 Pa, in eV, such that its rate for a site is (kT/h) exp(−G/kT)", "methods_and_checks": ["Each member is the first loss from one small, full layer, of a molecule from its better-held half (or of the nearest pairs, for a disulfide). A molecule's going back as it came is left out of the losses by heat. Which sorts were searched depends on what lies near those molecules, such as a proton of the face's, so a difference between members may be their packings' doing. A lower path, or another reaction altogether, may exist. Plane-wave PAW DFT on slabs in the DFT code. Learned potentials proposed the structures, r²SCAN+rVV10 converged them, and any other method is a single point on those. Energies have no zero-point terms. The fastest of the searched reactions is taken for each member, by transition-state theory at 250 °C and 10 Pa, so its sort can change along the series. No rate can exceed the gas's collisions with a site. A star marks what is bound to the surface, and an amorphous face is one small patch, whose sites may not be typical. A product can fall back until its by-product leaves, or until a further step uses it up, which is assumed to take a second. An H atom that splits off an arriving molecule on a metal is assumed not to return. This method's transition states missed our check against measurements: r²SCAN+rVV10 put 18 of 19, mostly of small molecules on silicon and metals, lower against the gas than experiments do, and was off by 0.38 eV on average (76% of their mean size, or 3.7 decades in a rate at 250 °C), and rev-vdW-DF2 by 0.30 eV (59%). A second check judged r²SCAN+rVV10's mean errors by pass marks that we fixed beforehand. Its measurements are mostly of small molecules, and its desorptions mostly of weakly bound ones, near 200 K. The 55 free-energy barriers to desorption from metals were 22% off, mostly too high, which passes, but is no better than guessing one value for all (rev-vdW-DF2 was 30% off, mostly too low, and misses). Without Au and Ag r²SCAN+rVV10's error is 32%, which would miss. The 31 on bare oxides and graphite were 18% off, which passes (rev-vdW-DF2 was 29% off, and misses). The 20 prefactors of desorption were 1.5 decades off, mostly too high, which only just passes, but is no better than guessing one value for all. The 16 free-energy barriers to a first reaction on metals were 26% off, mostly too low, which misses (rev-vdW-DF2 was 26% off, mostly too low, and misses). The 14 free-energy barriers to a layer's decomposition on metals were 51% off, mostly too high, which misses, and is no better than guessing one value for all (rev-vdW-DF2 was 50% off, and misses). The worst was four times too high, in a perfect layer that left its fragments no free site, and 3 more layers gave no value. The 10 chances that a precursor reacts at a collision were 4.2 decades off, too high in 8, which misses, and is no better than guessing one value for all (rev-vdW-DF2 was 4.0 decades off, too high in 8, and misses). About half of those references are our estimates from the dose that saturates a face, whereas the calculation is for its best site. The 12 chances that H₂ or CH₄ reacts at a collision with a metal were 1.6 decades off, too high in 12, which passes (rev-vdW-DF2 was 1.0 decades off, too high in 10, and passes). The 43 full layers' densities were 27% off, which misses. On metals the outcome was right for 42 of 43 molecules that react on heating, and 18 of 27 that leave whole, which misses. Another 5 of its slowest cases hadn't ended. No rate was checked for a precursor of Mo, Ru or Hf, on a native oxide, or for any precursor on a layer. These are calculated steps on ideal slabs, and no forecast of whether or where a film grows, even where the methods agree. A rule that we built on such steps called 22 of 50 published cases of selective deposition rightly (44%), where always saying “no selectivity” gets 25."], "members": [{"member": "amorphous Al₂O₃ with 7.2 OH per nm²", "note": "C₄H₇O₂* + H₂ → nPrCOOH + H*. A stretch of its way has no located saddle, and a higher one may lie there. In r²SCAN+rVV10 its products lie 0.29 eV above that top, which can matter more to its rate. In r²SCAN+rVV10 that rate is 10^-15.3 s⁻¹. The layer is crowded, in that its weakest molecule gains 0.6 eV less than a lone one in r²SCAN+rVV10. Any one molecule's loss can relieve that, so a fast loss may only thin the layer.", "r²SCAN+rVV10": 2.94, "rev-vdW-DF2": 2.96, "optB88-vdW": 3.07, "HSE06-D3(BJ)": 2.88, "ωB97M-V": 3.1}, {"member": "amorphous SiO₂ with 4.1 OH per nm²", "note": "C₄H₇O₂* + H₂ → nPrCOOH + H*. Another proposed path, which might be lower, came to nothing in DFT. One of its bonds parts where no saddle was located, so its saddle is that of another stage. In r²SCAN+rVV10 that rate is 10^-12.1 s⁻¹. The layer is crowded, in that its weakest molecule gains 0.3 eV less than a lone one in r²SCAN+rVV10. Any one molecule's loss can relieve that, so a fast loss may only thin the layer.", "r²SCAN+rVV10": 2.61, "rev-vdW-DF2": 2.6, "optB88-vdW": 2.67, "HSE06-D3(BJ)": 2.61, "ωB97M-V": 2.78}, {"member": "amorphous Si₃N₄ with 4.3 NH₂ and 4.3 NH per nm²", "note": "C₄H₇O₂* + H₂ → nPrCOOH + H*. In r²SCAN+rVV10 that rate is 10^-15.5 s⁻¹. The layer is crowded, in that its weakest molecule gains 0.3 eV less than a lone one in r²SCAN+rVV10. Any one molecule's loss can relieve that, so a fast loss may only thin the layer.", "r²SCAN+rVV10": 2.96, "rev-vdW-DF2": 2.9, "optB88-vdW": 3.01, "HSE06-D3(BJ)": 2.92, "ωB97M-V": 3.22}, {"member": "bare Mo(110)", "note": "C₄H₇O* + H₂ → C₄H₈O + H*. One of its bonds parts where no saddle was located, so its saddle is that of another stage. In r²SCAN+rVV10 its products lie 0.55 eV above that top, which can matter more to its rate. Another path is quicker, but mostly turns back (C₄H₇O* + H₂ → C₄H₈O + H*). In r²SCAN+rVV10 that rate is 10^-1.6 s⁻¹. Its cell is the wider one. The layer is crowded, in that its weakest molecule gains 1.3 eV less than a lone one in r²SCAN+rVV10. Any one molecule's loss can relieve that, so a fast loss may only thin the layer. ", "r²SCAN+rVV10": 1.52, "rev-vdW-DF2": 1.52, "optB88-vdW": 1.59}, {"member": "methylated amorphous SiO₂ (a model of SiOCH), with 2.8 Si–CH₃ and 1.4 OH per nm²", "note": "C₄H₇O₂* + H₂ → nPrCOOH + H*. In r²SCAN+rVV10 that rate is 10^-12.0 s⁻¹.", "r²SCAN+rVV10": 2.6, "rev-vdW-DF2": 2.56, "optB88-vdW": 2.63, "HSE06-D3(BJ)": 2.54, "ωB97M-V": 2.78}], "agreement": {"margin": 0.05, "all methods": {"on_each_member's_sign": {"agree": 5, "disagree": 0}, "on_each_pair's_order": {"agree": 8, "disagree": 1, "too_close_to_tell": 1}}, "rev-vdW-DF2 against r²SCAN+rVV10": {"on_each_member's_sign": {"agree": 5, "disagree": 0}, "on_each_pair's_order": {"agree": 8, "disagree": 0, "too_close_to_tell": 2}, "mean_difference": -0.018, "mean_absolute_difference_as_percent_of_the_mean_size": 1.0, "mean_absolute_difference_in_changes_between_members_as_percent_of_their_mean_size": 6.2}, "optB88-vdW against r²SCAN+rVV10": {"on_each_member's_sign": {"agree": 5, "disagree": 0}, "on_each_pair's_order": {"agree": 8, "disagree": 0, "too_close_to_tell": 2}, "mean_difference": 0.068, "mean_absolute_difference_as_percent_of_the_mean_size": 2.7, "mean_absolute_difference_in_changes_between_members_as_percent_of_their_mean_size": 6.8}, "HSE06-D3(BJ) against r²SCAN+rVV10": {"on_each_member's_sign": {"agree": 4, "disagree": 0}, "on_each_pair's_order": {"agree": 4, "disagree": 0, "too_close_to_tell": 2}, "mean_difference": -0.04, "mean_absolute_difference_as_percent_of_the_mean_size": 1.4, "mean_absolute_difference_in_changes_between_members_as_percent_of_their_mean_size": 14.2}, "ωB97M-V against r²SCAN+rVV10": {"on_each_member's_sign": {"agree": 4, "disagree": 0}, "on_each_pair's_order": {"agree": 4, "disagree": 0, "too_close_to_tell": 2}, "mean_difference": 0.193, "mean_absolute_difference_as_percent_of_the_mean_size": 6.9, "mean_absolute_difference_in_changes_between_members_as_percent_of_their_mean_size": 22.0}}}]}